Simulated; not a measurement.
{"fragment": "SiHI3", "formula": "SiHI3", "face": "Mo(110)", "about": "Part of a network of reactions for the thermal atomic layer deposition of Mo on itself. The slab was cut from the crystal at rev-vdW-DF2's lattice (a = 3.149 Å), and is 6.7 Å thick, with its lowest 50% of atoms held. In rev-vdW-DF2's tests of this slab with Cl, CO and an adatom, a finer k-mesh than the energies' moved an energy of adsorption by up to 0.03 eV (1.5%), a wider cell (where the site was the same) by 0.02 eV (0.8%), and more held layers by 0.02 eV (0.9%), where the percentages are of those energies' mean size. ", "method": "Plane-wave PAW DFT. rev-vdW-DF2 made the structures and vibrations, from starts that learned potentials proposed, and r²SCAN+rVV10, optB88-vdW and RPBE are single points on those structures. optB88-vdW is close kin to rev-vdW-DF2, so their agreement shows little, and RPBE has no dispersion, so it binds large fragments too weakly. A star marks what is adsorbed. Each fragment is alone in its cell on a clean face, where a film that grows is crowded and rough. Energies are electronic, with no zero-point energy unless they say so. The slab is Mo64, with its lowest 32 atoms held, in a cell of 1.12 nm² by 25 Å, with a dipole correction. Its k-mesh is 2×2 shifted for structures and 3×3 for energies, which are extrapolated from a Gaussian smearing of 0.2 eV. Each energy had a search for lower electronic states. rev-vdW-DF2's also tested for a magnet, and the other methods have spin only where it found one. Free molecules and solids were relaxed in rev-vdW-DF2 too, in cells and meshes of their own, and each method has one cutoff for them and the slab. Atoms count as bonded within 1.22 times the sum of their covalent radii plus 0.1 Å, and hollows of different stacking aren't told apart. Wavenumbers are with the slab held still, so by the reduced mass the stretch of a bond to one of its atoms is too low, by up to about half where that atom is much the lighter.", "search": "The learned potential PET-MAD relaxed 112 starts, which were made by bringing the free molecule down onto the face, so a form that lies behind a barrier isn't among them. Another learned potential relaxed 144 more starts. DFT relaxed 2 of the proposed structures.", "known_errors": ["Against 9 binding energies of H, O and small molecules on Ru, Rh and Ir, derived from measurements, the mean absolute error was 0.33 eV (29% of the mean size) in rev-vdW-DF2, 0.49 (43%) in r²SCAN+rVV10, 0.33 (29%) in optB88-vdW and 0.29 (25%) in RPBE. In rev-vdW-DF2, all of them were too strong. RPBE's error is mostly that of NH₃ and two alkanes, which it binds too weakly or not at all. In rev-vdW-DF2, 7 differences between them of over 0.2 eV (0.61 on average) were 25% off, and 100% had the right sign. So rev-vdW-DF2 missed our pass mark (0.2 eV and 25%, with differences under 50% off and 85% right in sign). Trends between faces are barely tested. No measured case had a halogen, a precursor or a large ligand, or was on Mo or a compound.", "A random 75 early fragments were searched again, about three times as hard and from another seed. In rev-vdW-DF2 that found a state over 0.1 eV lower (3% of a mean formation energy) in 6 of them, by at most 0.8 eV. The larger ones among them had had about 50 to 65 starts on PET-MAD, where later ones have 112."], "first_starts_that_became_something_else_on_PET-MAD": {"SiI* + H* + 2 I*": 42, "SiH* + 3 I*": 39, "H* + 3 I* + Si*": 17, "SiHI* + 2 I*": 14}, "outcome": "No minimum was found in which it stays whole. In rev-vdW-DF2 the lowest of its starts relaxed to SiI* + H* + 2 I*.", "run_times": ["a search for a fragment's poses with the learned potential PET-MAD (69 atoms): 540 s on 16 vCPUs (Intel Xeon).", "relaxations with a learned potential, and not DFT (69 atoms): 24 s on one shared H100.", "rev-vdW-DF2 relaxation of a slab, 3 runs (64 to 69 atoms): 29 to 955 s each on 16 vCPUs (AMD EPYC, Intel Xeon).", "rev-vdW-DF2 single point on a slab, with a search for lower electronic states, 2 runs (64 atoms): 20 to 281 s each on 16 vCPUs (AMD EPYC).", "r²SCAN+rVV10 single point on a slab, with a search for lower electronic states (64 atoms): 166 s on 16 vCPUs (AMD EPYC).", "optB88-vdW single point on a slab, with a search for lower electronic states (64 atoms): 41 s on 16 vCPUs (AMD EPYC).", "RPBE single point on a slab, with a search for lower electronic states (64 atoms): 45 s on 16 vCPUs (AMD EPYC)."]}